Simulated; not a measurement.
{"formula": "C12H10Br3N3O2", "space_group": "P-1", "property": "refractive index and optical absorption", "method": {"name": "r²SCAN+rVV10 by independent particles, moved to HSE06's gap, without excitons, local fields, phonons or spin–orbit coupling", "program": "dft", "known_error": "In our tests on three crystals of molecules or rare-gas atoms the refractive index was 6 to 9% too high, partly because their relaxed cells are denser than the measured ones."}, "notes": ["Local fields, which are strong in a molecule or a molecular ion, would lower the index most along its bonds, and can halve the birefringence, though they hardly changed a carbonate's.", "The onsets rest on HSE06's gap, which is too narrow in such crystals, and leave out excitons, which lower a real edge and so take back much of that error, or reverse it. In our two tests, that gap lay 0.3 and 0.4 eV above the measured edge of absorption.", "Coordinates of k are in the reciprocal axes of the conventional cell."], "caution": "The crystal's structure or ground state is in some doubt; see the notes after the results.", "structure": {"cell": {"a": 7.275, "b": 9.707, "c": 10.575, "alpha": 88.63, "beta": 74.32, "gamma": 71.86}, "sites": [["C", "2i", 0.1063, 0.2345, 0.4699], ["C", "2i", 0.1067, 0.1752, 0.3533], ["C", "2i", 0.1855, 0.3475, 0.4696], ["C", "2i", 0.2119, 0.1495, 0.1144], ["C", "2i", 0.2204, 0.2338, 0.0044], ["C", "2i", 0.2364, 0.3484, 0.2358], ["C", "2i", 0.2366, 0.0005, 0.0972], ["C", "2i", 0.2349, 0.1735, 0.8824], ["C", "2i", 0.2409, 0.4085, 0.3516], ["C", "2i", 0.2559, 0.029, 0.8678], ["C", "2i", 0.2554, 0.4323, 0.1176], ["C", "2i", 0.2608, 0.9359, 0.973], ["H", "2i", 0.0387, 0.0924, 0.3496], ["H", "2i", 0.0391, 0.193, 0.5605], ["H", "2i", 0.1919, 0.3936, 0.5602], ["H", "2i", 0.2375, 0.4299, 0.9287], ["H", "2i", 0.2412, 0.2404, 0.7989], ["H", "2i", 0.2836, 0.5063, 0.345], ["H", "2i", 0.2821, 0.7261, 0.0273], ["H", "2i", 0.2887, 0.7537, 0.8664], ["H", "2i", 0.3323, 0.6706, 0.5441], ["H", "2i", 0.4755, 0.6523, 0.4052], ["O", "2i", 0.2795, 0.5516, 0.1203], ["O", "2i", 0.3617, 0.7234, 0.4656], ["N", "2i", 0.1888, 0.2219, 0.2356], ["N", "2i", 0.2276, 0.3732, 0.0127], ["N", "2i", 0.3005, 0.7913, 0.9515], ["Br", "2i", 0.2702, 0.5378, 0.7342], ["Br", "2i", 0.2739, 0.8679, 0.23], ["Br", "2i", 0.3098, 0.9458, 0.6961]], "relaxed_in": "r²SCAN+rVV10", "starting_structure": "a measured one from the Crystallography Open Database"}, "values": {"refractive_index_at_long_wavelengths": 1.97, "electronic_permittivity": 3.97, "refractive_index_at_589_nm": 2.16, "refractive_index_at_589_nm_by_polarisation": {"at 14° from a": 1.69, "at 41° from c": 2.53, "at 39° from b": 2.18}, "birefringence_at_long_wavelengths": 0.647, "birefringence_at_589_nm": 0.845, "abbe_number": null, "onset_of_direct_absorption_at_1_per_μm_eV": 2.02, "onset_above_band_gap_eV": 0.06, "onset_of_direct_absorption_at_10_per_μm_eV": 2.05, "direct_absorption_at_589_nm_per_μm": 14, "efficiency_of_an_ideal_solar_cell_0.5_μm_thick_by_direct_absorption_percent": 19.8}, "ground_state": {"method": "r²SCAN+rVV10", "program": "dft", "energy_above_hull_meV_per_atom": 262, "magnetic_order": "none"}, "notes_on_the_results": {"notes": ["Every transition is moved up by 0.58 eV, which makes the least direct gap 2.02 eV, as in HSE06. The band gap in HSE06 is 1.95 eV, and without phonons nothing is absorbed between the two.", "The transition across r²SCAN+rVV10's least direct gap, at a point near k = (0.38, 0.52, −0.23), is weak: its Kane energy 2|p|²/m is 0.10 eV, as a mean over polarisations. The first transition at that point whose mean Kane energy is 1 eV or more lies 2.52 eV higher. But absorption is strong just above that gap, so the transition across the least direct gap doesn't describe the edge.", "Some polarisation reaches 1 per μm at 2.02 eV, and each has done so by 2.26 eV. But they don't all reach it at once until 3.19 eV.", "Up to 9 eV, the mean ε₂, smoothed by 0.1 eV, has 6 peaks, of which the lowest in energy and the most prominent are 2.1 at 2.1 eV, 2.2 at 3.3 eV, 3.3 at 4.6 eV and 2.6 at 8.6 eV.", "Light of 589 nm lies above the direct gap, so the index there is the real part of a complex one, which we haven't tested and which can change fast with the wavelength. The mean index doesn't rise from 656 nm to 486, where it is 2.25 and 1.83, so it has no Abbe number.", "The mean indices, the absorption, its onsets and the efficiency are from n and k averaged over the three principal polarisations, whose permittivities are the eigenvalues of the complex tensor. The electronic permittivity is the mean of those eigenvalues in the static limit, and so needn't be the mean index squared. At 589 nm the three polarisations have indices of 1.68, 2.17 and 2.63, and coefficients 4πk/λ of 1.1, 0.31 and 40 per μm. The principal polarisations aren't all linear here, so their indices differ from those of linear ones, which give the birefringence. The onsets that are given for single polarisations are for linear ones, which needn't be these. Where the polarisations differ much, a real film or powder can be far from their mean, depending on its grains' size and orientation.", "Sunlight (AM1.5G) offers 15.6 mA/cm² above the band gap of 1.95 eV, of which a film 500 nm thick on a mirror, with no reflection at its front, absorbs 13.0 by direct transitions. With only the radiative loss of a perfect absorber with that gap, a film's efficiency would be 19.8%.", "The remaining notes are on the crystal's structure and ground state.", "Its volume ends 5% smaller than in the measured structure from which it began. The calculation leaves out thermal and zero-point expansion.", "In our tests on crystals of molecules, so narrow a gap in r²SCAN+rVV10 was typically 25 to 40% narrower than HSE06's, which may itself be too narrow."]}, "run_times": {"this_property": ["HSE06 single point with band energies (60 atoms, 18 k-points, bands at 7 k-points): 54 s on 32 vCPUs (Intel Xeon).", "r²SCAN+rVV10 single point with independent-particle optics (60 atoms, 32 k-points, 263 bands, k·p interpolation between the k-points): 51 s on 16 vCPUs (Intel Xeon).", "r²SCAN+rVV10 single point with independent-particle optics (60 atoms, 32 k-points, 1 k-point for the optics, 74 empty bands): 30 s on 16 vCPUs (AMD EPYC).", "Together these used 50 vCPU-minutes."]}}